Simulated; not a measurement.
{"formula": "SrCuZn3", "space_group": "Cmcm", "property": "plasma frequency and Fermi velocity", "method": {"name": "r²SCAN", "program": "The DFT code and BoltzTraP2 26.3.1", "known_error": "In our tests on 28 metals, its plasma frequencies missed the measured ones by 13% in the median and were mostly too high, most of all in the magnets Fe and FeSn, at 1.7 and 2.6 times the measured."}, "notes": ["BoltzTraP2 interpolated the bands from 3448 irreducible k-points. The sums over the Fermi surface are at 300 K, without spin–orbit coupling. The plasma frequency is Drude's, unscreened. All electrons are taken to have one mean free path λ, which isn't calculated. Correlations that make electrons heavier are left out."], "values": {"plasma_frequency_eV": 5.07, "rms_fermi_velocity_1e5_m_per_s": 6.19, "resistivity_times_mean_free_path_1e-16_ohm_m2": 13.3, "lowest_plasma_frequency_eV": 4.42, "highest_plasma_frequency_eV": 5.51, "resistivity_times_mean_free_path_along_best_axis_1e-16_ohm_m2": 11.5, "resistivity_times_mean_free_path_along_worst_axis_1e-16_ohm_m2": 17.5}, "structure": {"cell": {"a": 6.264, "b": 10.051, "c": 6.165}, "sites": [["Sr", "4c", 0, 0.2377, 0.25], ["Cu", "4c", 0, 0.6402, 0.25], ["Zn", "4c", 0, 0.8865, 0.25], ["Zn", "8e", 0.2834, 0, 0]], "relaxed_in": "r²SCAN", "starting_structure": "a calculated one from the Alexandria database"}, "ground_state": {"method": "r²SCAN", "program": "dft", "energy_above_hull_meV_per_atom": 43, "magnetic_order": "none"}, "notes_on_the_results": {"notes": ["The plasma frequency is 5.51 eV along c, 5.20 along a and 4.42 along b, with a root mean square of 5.07. On their own k-mesh, these sums have 0.50 states per eV and atom at the Fermi level.", "The resistivity times λ is 11.5 × 10⁻¹⁶ Ω m² along c, 12.3 along a and 17.5 along b, with a harmonic mean of 13.3."]}, "run_times": {"this_property": ["r²SCAN single point with band energies, 11 runs (10 atoms, 240 k-points): from 8 s (bands at 80 k-points) to 48 s (bands at 320 k-points) on 16 vCPUs (AMD EPYC), summing to 4.4 min.", "BoltzTraP2, band interpolation and Boltzmann transport, 4 runs (10 atoms): from 11 s (7 bands, 195 irreducible k-points) to 17 s (7 bands, 1,184 irreducible k-points) on 4 vCPUs (AMD EPYC), summing to 52 s.", "BoltzTraP2, band interpolation and Boltzmann transport (10 atoms, 8 bands, 3,448 irreducible k-points): 44 s on 32 vCPUs (AMD EPYC).", "Together these used 97 vCPU-minutes."]}}